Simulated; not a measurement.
{"series": "Ions by the loss of allyl from Ru(allyl)(CO)2X, in the gas", "what_changes": "the ligand X", "about": "These values are gathered from the members' own records, and the series may have further members that aren't given here. A pair of members is compared in the methods that have both. The methods disagree on it if two put it in opposite orders, each by more than any stated margin, and it's otherwise too close to tell if one is within that margin. Signs are counted likewise. A percentage is null where the mean size is within the margin. Agreement between methods doesn't show that they're right.", "quantities": [{"quantity": "the threshold at 0 K of dissociative attachment, with the electron on what is lost, in eV", "methods_and_checks": ["A threshold is the least energy that an electron has to bring for the parts at rest, with no barrier or resonance calculated, and a negative one means that the step gives out energy. Single points in PySCF, in a triple-zeta basis with diffuse functions (quadruple zeta for CCSD(T)), on ωB97X-D3(BJ) structures, with a shared spin–orbit shift and, unless the value is vertical, zero-point energy. A member may never have been made. Each ion has the lowest form that any start reached. Other isomers weren't searched for, and may lie lower. Thresholds of attachment aren't checked against measurements."], "members": [{"member": "e⁻ + Ru(allyl)Cl(CO)2 → RuCl(CO)2 + allyl⁻ (X = Cl)", "ωB97M-V": 1.78, "PBE0-D3(BJ)": 1.74, "r²SCAN-D4": 1.78, "B2GP-PLYP-D3(BJ)": 2.05}, {"member": "e⁻ + Ru(allyl)Br(CO)2 → RuBr(CO)2 + allyl⁻ (X = Br)", "ωB97M-V": 1.84, "PBE0-D3(BJ)": 1.83, "r²SCAN-D4": 1.86, "B2GP-PLYP-D3(BJ)": 2.08}, {"member": "e⁻ + Ru(allyl)I(CO)2 → RuI(CO)2 + allyl⁻ (X = I)", "ωB97M-V": 1.97, "PBE0-D3(BJ)": 1.97, "r²SCAN-D4": 1.99, "B2GP-PLYP-D3(BJ)": 2.24}], "agreement": {"margin": 0.05, "all methods": {"on_each_member's_sign": {"agree": 3, "disagree": 0}, "on_each_pair's_order": {"agree": 2, "disagree": 0, "too_close_to_tell": 1}}, "PBE0-D3(BJ) against ωB97M-V": {"on_each_member's_sign": {"agree": 3, "disagree": 0}, "on_each_pair's_order": {"agree": 3, "disagree": 0}, "mean_difference": -0.0167, "mean_absolute_difference_as_percent_of_the_mean_size": 0.9, "mean_absolute_difference_in_changes_between_members_as_percent_of_their_mean_size": 21.1}, "r²SCAN-D4 against ωB97M-V": {"on_each_member's_sign": {"agree": 3, "disagree": 0}, "on_each_pair's_order": {"agree": 3, "disagree": 0}, "mean_difference": 0.0133, "mean_absolute_difference_as_percent_of_the_mean_size": 0.7, "mean_absolute_difference_in_changes_between_members_as_percent_of_their_mean_size": 10.5}, "B2GP-PLYP-D3(BJ) against ωB97M-V": {"on_each_member's_sign": {"agree": 3, "disagree": 0}, "on_each_pair's_order": {"agree": 2, "disagree": 0, "too_close_to_tell": 1}, "mean_difference": 0.26, "mean_absolute_difference_as_percent_of_the_mean_size": 14.0, "mean_absolute_difference_in_changes_between_members_as_percent_of_their_mean_size": 15.8}}}, {"quantity": "the threshold at 0 K of dissociative ionisation, in eV", "methods_and_checks": ["A threshold is the least energy that an electron has to bring for the parts at rest, with no barrier or resonance calculated, and a negative one means that the step gives out energy. Single points in PySCF, in a triple-zeta basis with diffuse functions (quadruple zeta for CCSD(T)), on ωB97X-D3(BJ) structures, with a shared spin–orbit shift and, unless the value is vertical, zero-point energy. A member may never have been made. Each ion has the lowest form that any start reached. Other isomers weren't searched for, and may lie lower. The check that follows covers only the members that are marked as within it. On 16 measured thresholds of dissociative ionisation (of halomethanes, three hydrides and three carbonyls), ωB97M-V is off by a mean of 0.25 eV (2.1%), which passes the limit of 3% that was set beforehand, as do its trends."], "members": [{"member": "e⁻ + Ru(allyl)Br(CO)2 → RuBr(CO)2⁺ + allyl + 2 e⁻ (X = Br)", "ωB97M-V": 10.9, "PBE0-D3(BJ)": 10.93, "r²SCAN-D4": 10.93, "B2GP-PLYP-D3(BJ)": 11.26}, {"member": "e⁻ + Ru(allyl)I(CO)2 → RuI(CO)2⁺ + allyl + 2 e⁻ (X = I)", "ωB97M-V": 10.8, "PBE0-D3(BJ)": 10.78, "r²SCAN-D4": 10.74, "B2GP-PLYP-D3(BJ)": 11.03}], "agreement": {"margin": 0.05, "all methods": {"on_each_member's_sign": {"agree": 2, "disagree": 0}, "on_each_pair's_order": {"agree": 1, "disagree": 0}}, "PBE0-D3(BJ) against ωB97M-V": {"on_each_member's_sign": {"agree": 2, "disagree": 0}, "on_each_pair's_order": {"agree": 1, "disagree": 0}, "mean_difference": 0.005, "mean_absolute_difference_as_percent_of_the_mean_size": 0.2, "mean_absolute_difference_in_changes_between_members_as_percent_of_their_mean_size": 50.0}, "r²SCAN-D4 against ωB97M-V": {"on_each_member's_sign": {"agree": 2, "disagree": 0}, "on_each_pair's_order": {"agree": 1, "disagree": 0}, "mean_difference": -0.015, "mean_absolute_difference_as_percent_of_the_mean_size": 0.4, "mean_absolute_difference_in_changes_between_members_as_percent_of_their_mean_size": 90.0}, "B2GP-PLYP-D3(BJ) against ωB97M-V": {"on_each_member's_sign": {"agree": 2, "disagree": 0}, "on_each_pair's_order": {"agree": 1, "disagree": 0}, "mean_difference": 0.295, "mean_absolute_difference_as_percent_of_the_mean_size": 2.7, "mean_absolute_difference_in_changes_between_members_as_percent_of_their_mean_size": 130.0}}}, {"quantity": "the threshold at 0 K of dissociative attachment, with the electron on what remains, in eV", "methods_and_checks": ["A threshold is the least energy that an electron has to bring for the parts at rest, with no barrier or resonance calculated, and a negative one means that the step gives out energy. Single points in PySCF, in a triple-zeta basis with diffuse functions (quadruple zeta for CCSD(T)), on ωB97X-D3(BJ) structures, with a shared spin–orbit shift and, unless the value is vertical, zero-point energy. A member may never have been made. Each ion has the lowest form that any start reached. Other isomers weren't searched for, and may lie lower. Thresholds of attachment aren't checked against measurements."], "members": [{"member": "e⁻ + Ru(allyl)Br(CO)2 → RuBr(CO)2⁻ + allyl (X = Br)", "ωB97M-V": -0.24, "PBE0-D3(BJ)": -0.41, "r²SCAN-D4": -0.53, "B2GP-PLYP-D3(BJ)": -0.61}, {"member": "e⁻ + Ru(allyl)I(CO)2 → RuI(CO)2⁻ + allyl (X = I)", "ωB97M-V": -0.14, "PBE0-D3(BJ)": -0.29, "r²SCAN-D4": -0.43, "B2GP-PLYP-D3(BJ)": -0.46}], "agreement": {"margin": 0.05, "all methods": {"on_each_member's_sign": {"agree": 2, "disagree": 0}, "on_each_pair's_order": {"agree": 1, "disagree": 0}}, "PBE0-D3(BJ) against ωB97M-V": {"on_each_member's_sign": {"agree": 2, "disagree": 0}, "on_each_pair's_order": {"agree": 1, "disagree": 0}, "mean_difference": -0.16, "mean_absolute_difference_as_percent_of_the_mean_size": 84.2, "mean_absolute_difference_in_changes_between_members_as_percent_of_their_mean_size": 20.0}, "r²SCAN-D4 against ωB97M-V": {"on_each_member's_sign": {"agree": 2, "disagree": 0}, "on_each_pair's_order": {"agree": 1, "disagree": 0}, "mean_difference": -0.29, "mean_absolute_difference_as_percent_of_the_mean_size": 152.6, "mean_absolute_difference_in_changes_between_members_as_percent_of_their_mean_size": 0.0}, "B2GP-PLYP-D3(BJ) against ωB97M-V": {"on_each_member's_sign": {"agree": 2, "disagree": 0}, "on_each_pair's_order": {"agree": 1, "disagree": 0}, "mean_difference": -0.345, "mean_absolute_difference_as_percent_of_the_mean_size": 181.6, "mean_absolute_difference_in_changes_between_members_as_percent_of_their_mean_size": 50.0}}}]}